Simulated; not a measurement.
{"series": "the passivants of one O vacancy (at O62, a vacancy of O) in a stack of amorphous La₂O₃ on amorphous SiO₂, by the passivant", "what_changes": "the passivant", "about": "These values are gathered from the members' own records, and the series may have further members that aren't given here. A pair of members is compared in the methods that have both. The methods disagree on it if two put it in opposite orders, each by more than any stated margin, and it's otherwise too close to tell if one is within that margin. Signs are counted likewise. A percentage is null where the mean size is within the margin. Agreement between methods doesn't show that they're right.", "quantities": [{"quantity": "the binding energy against the free atoms or radicals, in eV, with the Fermi level at mid-gap in amorphous La₂O₃", "methods_and_checks": ["Plane-wave PAW DFT, with waves that fade out about a cutoff of 510 eV and end at 561, the one k-point (¼, ¼, ¼) and 0.01 eV of Gaussian smearing. The meta-GGA r²SCAN and the screened hybrid HSE06 each relaxed all the atoms, at a fixed lattice. The learned potential PET-MAD proposed the forms. Each defect is in its lowest held charge, and a group such as OH is whole unless a note says otherwise. A layer's band edges are calculated apart, in the same functional on a k-mesh, and lined up by the potential at its inner atoms. They are the bulk material's, and lack a thin layer's confinement, though a monolayer's are those of the lone sheet. A crystal's have r²SCAN's shift from spin–orbit coupling, which nothing else has, and a glass's lie in the tails of its bands. Against 10 measured activation energies of H₂'s reaction with dangling bonds and of the H's loss, with zero-point terms, HSE06 was 0.35 eV off on average (16% of their size). That missed our marks, but beat predicting no change between like cases. The others' mean misses were: HISS 0.36 eV (17%), r²SCAN 0.39 eV (18%). At the Si and Ge of a channel, its barriers counted from H₂ in the gas were on average 0.33 eV too low (21%), and its energies to free an H atom 0.48 eV too high (18%). Some of the measured barriers count from H₂ dissolved in the oxide, which could move that first error by 0.1 eV (6%) either way. Those are all in Si, SiGe, SiC or SiO₂, and no other material's, passivant's or step's energy was checked. r²SCAN's anharmonic X–H stretches were on average 2.6% from 12 measured ones, some of them on free surfaces. That failed our check, as it did no better between like cases than predicting no change. Against 10 measured levels of dangling bonds at Si and SiC under SiO₂, HSE06 was 0.58 eV off on average (28% of the gap). That failed our check, as it did no better between like cases than predicting no change. On Si its +1/0 levels were on average 0.31 eV too low (28%), and its 0/−1 levels 0.13 eV too high (12%). On SiC those of a C adatom over a second-layer C, which may not be the measured centre, were 2.01 eV too high (62%). Against 46 measured levels of main-group defects in bulk crystals, placed in the middle of such stacks' channels, HSE06 gave a value for 43, and was 0.13 eV off on average (7% of the gap). That missed our marks, but beat predicting no change between like cases. Against 24 measured levels of transition metals placed likewise, HSE06 was 0.18 eV off on average (13% of the gap). That passed our check. Against 9 measured levels in insulators, which are less surely assigned, HSE06 gave a value for 7, and was 0.54 eV off on average (8% of the insulator's calculated gap), mostly too low. That missed our marks, but beat predicting no change between like cases. Against 36 measured valence offsets at insulators, HSE06 was 0.73 eV off on average (36% of their size), mostly too low. That missed our marks, but beat predicting no change between like cases. HSE06's isotropic hyperfine couplings were a median of 22% from 9 measured ones. That missed our marks, but beat predicting no change between like cases."], "members": [{"member": "F", "note": "At mid-gap HSE06 has the charge +2 when bare, and +1 with the passivant. Bare: In HSE06 the search found a lower electronic state for charge −2, whose energy is given without a relaxation of its own. With the passivant: In r²SCAN the search found a lower electronic state for charge −1, whose energy is given without a relaxation of its own. With the passivant: In HSE06 these atoms have left their sites in the clean stack, by up to 2.7 Å: in charge −1, F196. The energies and levels of such a charge include that rearrangement.", "HSE06": 6.22, "HISS": 6.21, "r²SCAN": 6.66}, {"member": "H", "note": "At mid-gap HSE06 has the charge +2 when bare, and +3 with the passivant. In HSE06's charge +3 the passivant has left the vacancy's neighbours, and bonds only to O55. That charge's energies and levels are those of the open vacancy with the passivant beside it. In HSE06's charge +2 the passivant has left the vacancy's neighbours, and bonds only to O55. That charge's energies and levels are those of the open vacancy with the passivant beside it. Bare: In HSE06 the search found a lower electronic state for charge −2, whose energy is given without a relaxation of its own. With the passivant: In r²SCAN the search found a lower electronic state for charge −1, whose energy is given without a relaxation of its own. With the passivant: In HSE06 these atoms have left their sites in the clean stack, by up to 2.6 Å: in charge −1, H196. The energies and levels of such a charge include that rearrangement.", "HSE06": 3.3, "HISS": 3.55, "r²SCAN": 3.1}], "agreement": {"margin": 0.05, "all methods": {"on_each_member's_sign": {"agree": 2, "disagree": 0}, "on_each_pair's_order": {"agree": 1, "disagree": 0}}, "HISS against HSE06": {"on_each_member's_sign": {"agree": 2, "disagree": 0}, "on_each_pair's_order": {"agree": 1, "disagree": 0}, "mean_difference": 0.12, "mean_absolute_difference_as_percent_of_the_mean_size": 2.7, "mean_absolute_difference_in_changes_between_members_as_percent_of_their_mean_size": 8.9}, "r²SCAN against HSE06": {"on_each_member's_sign": {"agree": 2, "disagree": 0}, "on_each_pair's_order": {"agree": 1, "disagree": 0}, "mean_difference": 0.12, "mean_absolute_difference_as_percent_of_the_mean_size": 6.7, "mean_absolute_difference_in_changes_between_members_as_percent_of_their_mean_size": 21.9}}}, {"quantity": "the energy that passivation takes up, in eV, with atoms exchanged with their elements and the Fermi level at mid-gap in amorphous La₂O₃", "methods_and_checks": ["Plane-wave PAW DFT, with waves that fade out about a cutoff of 510 eV and end at 561, the one k-point (¼, ¼, ¼) and 0.01 eV of Gaussian smearing. The meta-GGA r²SCAN and the screened hybrid HSE06 each relaxed all the atoms, at a fixed lattice. The learned potential PET-MAD proposed the forms. Each defect is in its lowest held charge, and a group such as OH is whole unless a note says otherwise. A layer's band edges are calculated apart, in the same functional on a k-mesh, and lined up by the potential at its inner atoms. They are the bulk material's, and lack a thin layer's confinement, though a monolayer's are those of the lone sheet. A crystal's have r²SCAN's shift from spin–orbit coupling, which nothing else has, and a glass's lie in the tails of its bands. Against 10 measured activation energies of H₂'s reaction with dangling bonds and of the H's loss, with zero-point terms, HSE06 was 0.35 eV off on average (16% of their size). That missed our marks, but beat predicting no change between like cases. The others' mean misses were: HISS 0.36 eV (17%), r²SCAN 0.39 eV (18%). At the Si and Ge of a channel, its barriers counted from H₂ in the gas were on average 0.33 eV too low (21%), and its energies to free an H atom 0.48 eV too high (18%). Some of the measured barriers count from H₂ dissolved in the oxide, which could move that first error by 0.1 eV (6%) either way. Those are all in Si, SiGe, SiC or SiO₂, and no other material's, passivant's or step's energy was checked. r²SCAN's anharmonic X–H stretches were on average 2.6% from 12 measured ones, some of them on free surfaces. That failed our check, as it did no better between like cases than predicting no change. Against 10 measured levels of dangling bonds at Si and SiC under SiO₂, HSE06 was 0.58 eV off on average (28% of the gap). That failed our check, as it did no better between like cases than predicting no change. On Si its +1/0 levels were on average 0.31 eV too low (28%), and its 0/−1 levels 0.13 eV too high (12%). On SiC those of a C adatom over a second-layer C, which may not be the measured centre, were 2.01 eV too high (62%). Against 46 measured levels of main-group defects in bulk crystals, placed in the middle of such stacks' channels, HSE06 gave a value for 43, and was 0.13 eV off on average (7% of the gap). That missed our marks, but beat predicting no change between like cases. Against 24 measured levels of transition metals placed likewise, HSE06 was 0.18 eV off on average (13% of the gap). That passed our check. Against 9 measured levels in insulators, which are less surely assigned, HSE06 gave a value for 7, and was 0.54 eV off on average (8% of the insulator's calculated gap), mostly too low. That missed our marks, but beat predicting no change between like cases. Against 36 measured valence offsets at insulators, HSE06 was 0.73 eV off on average (36% of their size), mostly too low. That missed our marks, but beat predicting no change between like cases. HSE06's isotropic hyperfine couplings were a median of 22% from 9 measured ones. That missed our marks, but beat predicting no change between like cases."], "members": [{"member": "F", "note": "At mid-gap HSE06 has the charge +2 when bare, and +1 with the passivant. Bare: In HSE06 the search found a lower electronic state for charge −2, whose energy is given without a relaxation of its own. With the passivant: In r²SCAN the search found a lower electronic state for charge −1, whose energy is given without a relaxation of its own. With the passivant: In HSE06 these atoms have left their sites in the clean stack, by up to 2.7 Å: in charge −1, F196. The energies and levels of such a charge include that rearrangement.", "HSE06": -5.44, "HISS": -5.56, "r²SCAN": -5.81}, {"member": "H", "note": "At mid-gap HSE06 has the charge +2 when bare, and +3 with the passivant. In HSE06's charge +3 the passivant has left the vacancy's neighbours, and bonds only to O55. That charge's energies and levels are those of the open vacancy with the passivant beside it. In HSE06's charge +2 the passivant has left the vacancy's neighbours, and bonds only to O55. That charge's energies and levels are those of the open vacancy with the passivant beside it. Bare: In HSE06 the search found a lower electronic state for charge −2, whose energy is given without a relaxation of its own. With the passivant: In r²SCAN the search found a lower electronic state for charge −1, whose energy is given without a relaxation of its own. With the passivant: In HSE06 these atoms have left their sites in the clean stack, by up to 2.6 Å: in charge −1, H196. The energies and levels of such a charge include that rearrangement.", "HSE06": -1.03, "HISS": -1.29, "r²SCAN": -0.77}], "agreement": {"margin": 0.05, "all methods": {"on_each_member's_sign": {"agree": 2, "disagree": 0}, "on_each_pair's_order": {"agree": 1, "disagree": 0}}, "HISS against HSE06": {"on_each_member's_sign": {"agree": 2, "disagree": 0}, "on_each_pair's_order": {"agree": 1, "disagree": 0}, "mean_difference": -0.19, "mean_absolute_difference_as_percent_of_the_mean_size": 5.9, "mean_absolute_difference_in_changes_between_members_as_percent_of_their_mean_size": 3.2}, "r²SCAN against HSE06": {"on_each_member's_sign": {"agree": 2, "disagree": 0}, "on_each_pair's_order": {"agree": 1, "disagree": 0}, "mean_difference": -0.055, "mean_absolute_difference_as_percent_of_the_mean_size": 9.7, "mean_absolute_difference_in_changes_between_members_as_percent_of_their_mean_size": 14.3}}}, {"quantity": "the level +1/0 with the passivant, in eV over the valence edge of amorphous La₂O₃", "methods_and_checks": ["Plane-wave PAW DFT, with waves that fade out about a cutoff of 510 eV and end at 561, the one k-point (¼, ¼, ¼) and 0.01 eV of Gaussian smearing. The meta-GGA r²SCAN and the screened hybrid HSE06 each relaxed all the atoms, at a fixed lattice. The learned potential PET-MAD proposed the forms. Each defect is in its lowest held charge, and a group such as OH is whole unless a note says otherwise. A layer's band edges are calculated apart, in the same functional on a k-mesh, and lined up by the potential at its inner atoms. They are the bulk material's, and lack a thin layer's confinement, though a monolayer's are those of the lone sheet. A crystal's have r²SCAN's shift from spin–orbit coupling, which nothing else has, and a glass's lie in the tails of its bands. Against 10 measured activation energies of H₂'s reaction with dangling bonds and of the H's loss, with zero-point terms, HSE06 was 0.35 eV off on average (16% of their size). That missed our marks, but beat predicting no change between like cases. The others' mean misses were: HISS 0.36 eV (17%), r²SCAN 0.39 eV (18%). At the Si and Ge of a channel, its barriers counted from H₂ in the gas were on average 0.33 eV too low (21%), and its energies to free an H atom 0.48 eV too high (18%). Some of the measured barriers count from H₂ dissolved in the oxide, which could move that first error by 0.1 eV (6%) either way. Those are all in Si, SiGe, SiC or SiO₂, and no other material's, passivant's or step's energy was checked. r²SCAN's anharmonic X–H stretches were on average 2.6% from 12 measured ones, some of them on free surfaces. That failed our check, as it did no better between like cases than predicting no change. Against 10 measured levels of dangling bonds at Si and SiC under SiO₂, HSE06 was 0.58 eV off on average (28% of the gap). That failed our check, as it did no better between like cases than predicting no change. On Si its +1/0 levels were on average 0.31 eV too low (28%), and its 0/−1 levels 0.13 eV too high (12%). On SiC those of a C adatom over a second-layer C, which may not be the measured centre, were 2.01 eV too high (62%). Against 46 measured levels of main-group defects in bulk crystals, placed in the middle of such stacks' channels, HSE06 gave a value for 43, and was 0.13 eV off on average (7% of the gap). That missed our marks, but beat predicting no change between like cases. Against 24 measured levels of transition metals placed likewise, HSE06 was 0.18 eV off on average (13% of the gap). That passed our check. Against 9 measured levels in insulators, which are less surely assigned, HSE06 gave a value for 7, and was 0.54 eV off on average (8% of the insulator's calculated gap), mostly too low. That missed our marks, but beat predicting no change between like cases. Against 36 measured valence offsets at insulators, HSE06 was 0.73 eV off on average (36% of their size), mostly too low. That missed our marks, but beat predicting no change between like cases. HSE06's isotropic hyperfine couplings were a median of 22% from 9 measured ones. That missed our marks, but beat predicting no change between like cases."], "members": [{"member": "F", "note": "Bare: In HSE06 the search found a lower electronic state for charge −2, whose energy is given without a relaxation of its own. With the passivant: In r²SCAN the search found a lower electronic state for charge −1, whose energy is given without a relaxation of its own. With the passivant: In HSE06 these atoms have left their sites in the clean stack, by up to 2.7 Å: in charge −1, F196. The energies and levels of such a charge include that rearrangement.", "HSE06": 4.07, "HISS": 4.59, "TASK": 3.77, "r²SCAN": 3.26}, {"member": "H", "note": "In HSE06's charge +3 the passivant has left the vacancy's neighbours, and bonds only to O55. That charge's energies and levels are those of the open vacancy with the passivant beside it. In HSE06's charge +2 the passivant has left the vacancy's neighbours, and bonds only to O55. That charge's energies and levels are those of the open vacancy with the passivant beside it. Bare: In HSE06 the search found a lower electronic state for charge −2, whose energy is given without a relaxation of its own. With the passivant: In r²SCAN the search found a lower electronic state for charge −1, whose energy is given without a relaxation of its own. With the passivant: In HSE06 these atoms have left their sites in the clean stack, by up to 2.6 Å: in charge −1, H196. The energies and levels of such a charge include that rearrangement.", "HSE06": 4.01, "HISS": 4.52, "TASK": 3.7, "r²SCAN": 3.23}], "agreement": {"margin": 0.05, "HISS against HSE06": {"on_each_member's_sign": {"agree": 2, "disagree": 0}, "on_each_pair's_order": {"agree": 1, "disagree": 0}, "mean_difference": 0.515, "mean_absolute_difference_as_percent_of_the_mean_size": 12.7, "mean_absolute_difference_in_changes_between_members_as_percent_of_their_mean_size": 16.7}, "TASK against HSE06": {"on_each_member's_sign": {"agree": 2, "disagree": 0}, "on_each_pair's_order": {"agree": 1, "disagree": 0}, "mean_difference": -0.305, "mean_absolute_difference_as_percent_of_the_mean_size": 7.5, "mean_absolute_difference_in_changes_between_members_as_percent_of_their_mean_size": 16.7}, "r²SCAN against HSE06": {"on_each_member's_sign": {"agree": 2, "disagree": 0}, "on_each_pair's_order": {"agree": 0, "disagree": 0, "too_close_to_tell": 1}, "mean_difference": -0.795, "mean_absolute_difference_as_percent_of_the_mean_size": 19.7, "mean_absolute_difference_in_changes_between_members_as_percent_of_their_mean_size": 50.0}}}, {"quantity": "the level 0/−1 with the passivant, in eV over the valence edge of amorphous La₂O₃", "methods_and_checks": ["Plane-wave PAW DFT, with waves that fade out about a cutoff of 510 eV and end at 561, the one k-point (¼, ¼, ¼) and 0.01 eV of Gaussian smearing. The meta-GGA r²SCAN and the screened hybrid HSE06 each relaxed all the atoms, at a fixed lattice. The learned potential PET-MAD proposed the forms. Each defect is in its lowest held charge, and a group such as OH is whole unless a note says otherwise. A layer's band edges are calculated apart, in the same functional on a k-mesh, and lined up by the potential at its inner atoms. They are the bulk material's, and lack a thin layer's confinement, though a monolayer's are those of the lone sheet. A crystal's have r²SCAN's shift from spin–orbit coupling, which nothing else has, and a glass's lie in the tails of its bands. Against 10 measured activation energies of H₂'s reaction with dangling bonds and of the H's loss, with zero-point terms, HSE06 was 0.35 eV off on average (16% of their size). That missed our marks, but beat predicting no change between like cases. The others' mean misses were: HISS 0.36 eV (17%), r²SCAN 0.39 eV (18%). At the Si and Ge of a channel, its barriers counted from H₂ in the gas were on average 0.33 eV too low (21%), and its energies to free an H atom 0.48 eV too high (18%). Some of the measured barriers count from H₂ dissolved in the oxide, which could move that first error by 0.1 eV (6%) either way. Those are all in Si, SiGe, SiC or SiO₂, and no other material's, passivant's or step's energy was checked. r²SCAN's anharmonic X–H stretches were on average 2.6% from 12 measured ones, some of them on free surfaces. That failed our check, as it did no better between like cases than predicting no change. Against 10 measured levels of dangling bonds at Si and SiC under SiO₂, HSE06 was 0.58 eV off on average (28% of the gap). That failed our check, as it did no better between like cases than predicting no change. On Si its +1/0 levels were on average 0.31 eV too low (28%), and its 0/−1 levels 0.13 eV too high (12%). On SiC those of a C adatom over a second-layer C, which may not be the measured centre, were 2.01 eV too high (62%). Against 46 measured levels of main-group defects in bulk crystals, placed in the middle of such stacks' channels, HSE06 gave a value for 43, and was 0.13 eV off on average (7% of the gap). That missed our marks, but beat predicting no change between like cases. Against 24 measured levels of transition metals placed likewise, HSE06 was 0.18 eV off on average (13% of the gap). That passed our check. Against 9 measured levels in insulators, which are less surely assigned, HSE06 gave a value for 7, and was 0.54 eV off on average (8% of the insulator's calculated gap), mostly too low. That missed our marks, but beat predicting no change between like cases. Against 36 measured valence offsets at insulators, HSE06 was 0.73 eV off on average (36% of their size), mostly too low. That missed our marks, but beat predicting no change between like cases. HSE06's isotropic hyperfine couplings were a median of 22% from 9 measured ones. That missed our marks, but beat predicting no change between like cases."], "members": [{"member": "F", "note": "Bare: In HSE06 the search found a lower electronic state for charge −2, whose energy is given without a relaxation of its own. With the passivant: In r²SCAN the search found a lower electronic state for charge −1, whose energy is given without a relaxation of its own. With the passivant: In HSE06 these atoms have left their sites in the clean stack, by up to 2.7 Å: in charge −1, F196. The energies and levels of such a charge include that rearrangement.", "HSE06": 4.3, "HISS": 4.78, "TASK": 4.31, "r²SCAN": 3.56}, {"member": "H", "note": "In HSE06's charge +3 the passivant has left the vacancy's neighbours, and bonds only to O55. That charge's energies and levels are those of the open vacancy with the passivant beside it. In HSE06's charge +2 the passivant has left the vacancy's neighbours, and bonds only to O55. That charge's energies and levels are those of the open vacancy with the passivant beside it. Bare: In HSE06 the search found a lower electronic state for charge −2, whose energy is given without a relaxation of its own. With the passivant: In r²SCAN the search found a lower electronic state for charge −1, whose energy is given without a relaxation of its own. With the passivant: In HSE06 these atoms have left their sites in the clean stack, by up to 2.6 Å: in charge −1, H196. The energies and levels of such a charge include that rearrangement.", "HSE06": 4.2, "HISS": 4.71, "TASK": 4.17, "r²SCAN": 3.51}], "agreement": {"margin": 0.05, "HISS against HSE06": {"on_each_member's_sign": {"agree": 2, "disagree": 0}, "on_each_pair's_order": {"agree": 1, "disagree": 0}, "mean_difference": 0.495, "mean_absolute_difference_as_percent_of_the_mean_size": 11.6, "mean_absolute_difference_in_changes_between_members_as_percent_of_their_mean_size": 30.0}, "TASK against HSE06": {"on_each_member's_sign": {"agree": 2, "disagree": 0}, "on_each_pair's_order": {"agree": 1, "disagree": 0}, "mean_difference": -0.01, "mean_absolute_difference_as_percent_of_the_mean_size": 0.5, "mean_absolute_difference_in_changes_between_members_as_percent_of_their_mean_size": 40.0}, "r²SCAN against HSE06": {"on_each_member's_sign": {"agree": 2, "disagree": 0}, "on_each_pair's_order": {"agree": 0, "disagree": 0, "too_close_to_tell": 1}, "mean_difference": -0.715, "mean_absolute_difference_as_percent_of_the_mean_size": 16.8, "mean_absolute_difference_in_changes_between_members_as_percent_of_their_mean_size": 50.0}}}]}